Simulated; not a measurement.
{"formula": "Pt3InO6", "space_group": "Cmmm", "property": "orbital make-up of the electronic states", "method": {"name": "r²SCAN, with Löwdin's projections of the states", "program": "our DFT code", "known_error": "In our tests on 61 crystals, our DFT code and VASP agreed within 0.05 eV on a centre and 1 point on a share nine times in ten, but another choice of orbitals often changes a share by 10 to 60% of itself, and typically moves a centre by 0.1 eV, or by 0.3 for an early metal's d and 0.7 for a metal's p."}, "notes": ["Our DFT code projects the states on free atoms' orbitals, made orthogonal by Löwdin's method, and our own script averages over energy, so counts and shares are approximate.", "A shell's centre is the mean energy of the middle 80% of its filled states, over all its element's atoms, and its marks are the means around their 10% and 90% points. Its count includes its share of the bonds, so a formally empty shell has one too.", "What a shell has below the lowest energy that is counted, as in the 2s bands of N, O and F, is left out, so its count can be short.", "Energies are from the Fermi level, and states are counted down to −12 eV, or −17 for In 5s. A shell may have gaps between its marks, so its centre is a mean and needn't be a level. Weight in a distant band can pull a mark far out, and the centre too.", "Densities of states are of both spins, and are converged to about 5%, except beside narrow peaks and in dips. Those at the Fermi level are averaged over about 0.1 eV, so beside a steep edge they take in its tail.", "The rest of the states lies in shells that aren't named, such as most elements' outer s, or in no orbital, as between the atoms. Most metals' empty p shells aren't projected on, so their neighbours' counts and shares take in part of that weight.", "These states are calculated without spin–orbit coupling, which would split In 5p and Pt 5d."], "values": {"filled_shells": {"Pt 5d": {"electrons_per_atom": 8.0, "centre_eV": -4.06, "lower_mark_eV": -8.2, "upper_mark_eV": -1.7}, "In 5s": {"electrons_per_atom": 0.7, "centre_eV": -6.43, "lower_mark_eV": -9.1, "upper_mark_eV": -2.3}, "In 5p": {"electrons_per_atom": 0.7, "centre_eV": -5.97, "lower_mark_eV": -8.7, "upper_mark_eV": -2.1}, "O 2p": {"electrons_per_atom": 4.8, "centre_eV": -5.94, "lower_mark_eV": -8.6, "upper_mark_eV": -2.7}}, "states_at_the_fermi_level_per_eV_per_atom": 0.27, "mean_states_per_eV_per_atom_in_ranges_from_the_fermi_level": {"−1.5 to 0 eV": 0.13, "−0.3 to 0 eV": 0.27, "0 to 0.3 eV": 0.22, "0 to 1.5 eV": 0.35}, "shares_at_the_fermi_level_percent": {"Pt 5d": 55, "O 2p": 33, "In 5p": 1, "the rest": 10}, "states_at_the_fermi_level_per_eV_per_atom_of_its_element": {"Pt 5d": 0.5, "In 5s": 0.007, "In 5p": 0.03, "O 2p": 0.15}}, "structure": {"cell": {"a": 6.993, "b": 9.954, "c": 3.416}, "sites": [["Pt", "2a", 0, 0, 0], ["Pt", "4f", 0.25, 0.25, 0.5], ["In", "2b", 0.5, 0, 0], ["O", "4j", 0, 0.3514, 0.5], ["O", "8p", 0.213, 0.1302, 0]], "relaxed_in": "r²SCAN", "starting_structure": "a calculated one from the Alexandria database"}, "ground_state": {"method": "r²SCAN", "program": "our DFT code", "energy_above_hull_meV_per_atom": 81, "magnetic_order": "none"}, "notes_on_the_results": {"notes": ["Within 1.5 eV of the Fermi level the density of states, per eV and atom and averaged over about 0.1 eV, is highest (0.61) at +1.15 eV. Unaveraged, it is under 0.002, as in a gap or a very light band, from about −0.73 to −0.48 eV."]}, "run_times": {"this_property": ["Our DFT code, r²SCAN single point with density of states, 2 runs (10 atoms, 2,736-point k-mesh for the density of states, spin-polarised): 35 s (360 k-points) and 2.8 min (1,600 k-points) on 16 vCPUs (AMD EPYC)."]}}